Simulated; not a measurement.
{"material": "amorphous SiO₂/largely crystalline HfO₂ with an oxide layer of 75% P and 25% Pa", "family": "dipole layers between amorphous silica and largely crystalline hafnia", "design": {"dopant": "P", "codopant": "Pa", "share": 25}, "added_cations_1e14_per_cm2": {"P": 5.44, "Pa": 1.81}, "method": "Learned potentials made this structure. NEP89 quenched the two films, and PET-MAD relaxed them, and then, with every mass set to 25 u, melted the middle of the stack at 5000 K, held it at 3200 K for 4.5 ps, cooled it to 1400 K in 9 ps and then to 100 K, and relaxed it. r²SCAN at 500 eV (PAW, Γ point, dipole correction) then relaxed it for up to 12 steps, towards 0.12 eV/Å. Atoms tagged 0 stayed where the potentials put them, and those tagged 2 moved as one body. The undoped stacks' and crystalline oxides' values were calculated beforehand in the DFT code, with the same PAW files. A threshold shift is the vacuum step of a blank, which is the same stack with a layer of HfO₂, less this stack's. In trials with P alone, no chain of bonds joined the silica to the hafnia in 3 of 16 cells. The shift of such a cell is that of two separate faces with the oxide between them, and not of a bonded gate stack.", "check_against_measurements": "This method missed its check: for six elements, differences between mean shifts were 0.32 V off, where 0.25 was allowed and predicting no change gives 0.44. That supports a large change's direction, and not its size. The other quantities are unchecked. No measured shift was compared for P. No measured shift was compared for Pa.", "limits": "There is no silicon channel, gate metal or fixed charge, and the layer was put at the interface by hand. The potentials have no explicit long-range electrostatics. PET-MAD's energies favour large dipoles more than r²SCAN's do, so it probably exaggerates differences between layers. The slab's free faces can set its gap. The melt's height is fixed by an assumed volume for each oxide, which the added thickness mostly repeats.", "note": "This is one small glass. Its step scatters from glass to glass by 0.6 to 1.2 V, depending on the layer, so only the mean of many is a prediction. A state's shares are as the DFT code divides it among the atoms, and another division would give other shares.", "zero_of_the_shifts": "The blank only adds HfO₂ to HfO₂, which should shift nothing, yet its vacuum step lies 0.26 ± 0.05 V from that of the stack with no layer, for an unknown cause. So the zero of these shifts is unsure by about that much, and those from the blank were mostly more negative than the measured ones.", "threshold_shift_of_all_cells_V": {"mean": -0.594, "standard_error": 0.094, "cells": 126, "mean_from_the_stack_with_no_layer": -0.326}, "r2SCAN": {"vacuum_step_hafnia_less_silica_eV": -0.534, "slab_gap_eV": 3.03, "highest_filled_state_shares": {"Si": 0.0, "O": 0.94, "Hf": 0.05, "P": 0.0, "Pa": 0.01}, "lowest_empty_state_shares": {"Si": 0.0, "O": 0.09, "Hf": 0.0, "P": 0.0, "Pa": 0.9}, "threshold_shift_V": -1.548, "largest_force_left_eV_per_angstrom": 0.097, "dopants": {"P": {"effective_coordination_number": 3.91, "oxygen_bond_angstrom": 1.532, "share_of_its_oxygens_on_Si": 0.23, "share_of_its_oxygens_on_Hf": 0.55}, "Pa": {"effective_coordination_number": 4.99, "oxygen_bond_angstrom": 2.139, "share_of_its_oxygens_on_Si": 0.18, "share_of_its_oxygens_on_Hf": 0.82}}, "Si_O_Si_bridges": 44, "oxygens_on_one_Si": 8, "O_O_bonds": 0}, "structure_from_the_learned_potentials": {"cell_angstrom": [10.5, 10.5, 30.0], "elements": "Si Si Si O O Si O Si O O O O O Si O Si O Si O O O Si O O Si O O O O O Si Si Si O Si Si O Si O O O O Si O Si O O O O O Si Si O O O Si Si O O O Si O O Si O O O O O O O O Hf O O O Hf O O O O O O O O O O O Hf Hf O O O O Hf O Hf Hf Hf Hf Hf O O O O Hf O Hf O Hf Hf O O O O Hf O O Hf O Hf Hf Hf O O Hf Hf O Hf Hf O O O O Hf O O O O O O O O O O O O O P P Pa P O O O O O P Pa O O O O O O P O O O P O O", "tags": "1000001001111010101000100000111111001100000110100011111111101111011010001222122122122221111112211121212112121222112111222112211122122121112212211111111111111111111111111111", "positions_angstrom": [[4.067, 5.918, 11.713], [4.351, 6.326, 8.727], [2.448, 8.462, 7.878], [2.838, 4.144, 6.038], [7.627, 9.33, 5.18], [5.653, 1.527, 7.627], [5.258, 0.635, 8.916], [7.677, 0.293, 5.875], [6.146, 0.677, 6.308], [2.067, 6.038, 11.907], [7.696, 7.263, 12.394], [3.676, 6.212, 10.167], [4.186, 7.276, 12.598], [7.079, 5.138, 5.98], [7.897, 9.698, 11.307], [1.261, 4.443, 6.288], [0.911, 2.094, 9.454], [0.442, 7.311, 6.229], [4.593, 9.15, 10.676], [1.574, 8.473, 6.495], [0.241, 3.421, 5.487], [9.214, 2.897, 5.803], [7.995, 4.687, 11.716], [8.537, 1.519, 5.144], [8.112, 7.9, 5.81], [5.745, 7.101, 8.569], [7.882, 7.853, 7.431], [10.353, 6.924, 7.68], [10.331, 5.3, 12.591], [10.352, 0.13, 11.404], [0.014, 7.721, 9.16], [9.151, 10.181, 10.418], [7.264, 6.074, 11.375], [0.548, 4.558, 10.396], [7.291, 6.694, 8.42], [4.309, 4.074, 6.716], [6.008, 9.174, 12.956], [7.583, 8.865, 12.666], [3.362, 9.729, 8.226], [4.557, 2.524, 7.029], [8.149, 4.062, 5.419], [8.451, 0.153, 7.292], [8.473, 1.536, 8.161], [9.51, 8.945, 9.428], [4.108, 10.244, 9.57], [7.405, 5.312, 7.572], [1.482, 8.365, 9.161], [3.285, 7.091, 7.792], [7.002, 2.208, 8.231], [9.685, 7.836, 5.376], [4.585, 8.807, 12.286], [9.144, 4.12, 12.668], [7.859, 6.532, 9.904], [2.79, 3.372, 10.006], [9.623, 2.713, 12.045], [9.202, 0.105, 14.656], [0.068, 1.43, 12.348], [8.828, 1.045, 9.635], [10.28, 1.011, 13.86], [4.376, 4.826, 8.151], [2.167, 1.926, 10.547], [5.71, 5.709, 11.401], [1.596, 1.925, 12.061], [1.323, 3.673, 9.276], [0.984, 4.418, 7.908], [3.112, 0.68, 10.402], [2.779, 0.373, 14.969], [9.368, 2.627, 7.401], [4.085, 10.228, 19.586], [7.318, 6.586, 5.246], [1.026, 5.926, 5.65], [5.529, 4.662, 5.791], [9.035, 10.185, 20.676], [3.774, 6.523, 23.034], [6.261, 1.277, 24.793], [3.774, 10.023, 23.035], [0.924, 3.16, 20.738], [6.303, 6.524, 22.836], [1.056, 6.519, 22.857], [2.314, 4.794, 20.622], [6.26, 4.775, 24.79], [3.461, 1.269, 24.854], [10.4, 1.14, 21.228], [8.701, 8.271, 24.856], [1.015, 4.77, 24.813], [6.261, 8.28, 24.786], [9.03, 3.016, 23.041], [3.61, 1.971, 16.628], [5.928, 10.001, 20.687], [0.133, 1.354, 17.687], [5.1, 8.214, 21.248], [10.329, 4.847, 21.242], [1.09, 9.194, 13.975], [6.303, 10.03, 22.832], [2.312, 6.52, 24.436], [2.051, 4.246, 18.002], [0.93, 6.672, 20.749], [3.667, 6.634, 16.218], [10.148, 1.268, 23.336], [4.705, 0.891, 18.029], [7.554, 10.021, 24.421], [2.283, 8.169, 20.528], [1.057, 10.021, 22.855], [4.763, 2.751, 19.09], [7.98, 5.805, 19.598], [2.312, 3.019, 24.436], [2.943, 2.851, 14.354], [10.145, 4.768, 23.339], [7.553, 0.878, 21.07], [7.553, 6.521, 24.423], [2.312, 10.02, 24.437], [9.03, 10.019, 23.039], [7.605, 8.661, 20.678], [6.481, 0.272, 18.841], [6.305, 3.019, 22.833], [3.762, 4.528, 19.291], [5.322, 4.778, 20.808], [7.303, 4.527, 16.978], [7.553, 3.018, 24.422], [3.461, 8.27, 24.852], [4.892, 4.773, 23.317], [7.805, 0.384, 17.264], [6.614, 6.915, 20.469], [1.058, 3.015, 22.854], [3.776, 3.022, 23.037], [8.664, 4.293, 18.466], [6.204, 2.798, 20.684], [9.688, 10.433, 16.203], [4.891, 8.274, 23.315], [4.893, 1.273, 23.316], [1.206, 2.046, 16.012], [1.017, 8.272, 24.813], [8.699, 4.768, 24.854], [0.73, 6.268, 18.801], [10.146, 8.271, 23.338], [4.033, 6.005, 18.056], [5.041, 1.257, 21.305], [10.243, 8.334, 21.184], [1.017, 1.272, 24.813], [8.703, 1.267, 24.855], [6.196, 1.615, 16.772], [9.031, 6.52, 23.044], [3.46, 4.772, 24.851], [7.853, 1.022, 14.904], [9.23, 0.164, 18.736], [4.859, 9.482, 17.147], [3.413, 9.67, 13.019], [2.408, 1.782, 20.646], [5.947, 8.385, 17.265], [0.711, 5.732, 11.396], [7.32, 3.068, 15.569], [2.605, 1.804, 15.529], [6.015, 7.821, 18.703], [7.308, 8.972, 16.856], [1.697, 6.229, 16.501], [8.619, 9.319, 13.824], [1.479, 0.217, 18.586], [2.499, 9.404, 14.281], [2.172, 10.238, 20.568], [3.172, 8.381, 15.192], [10.427, 2.885, 19.022], [8.682, 3.985, 14.185], [10.219, 4.799, 17.112], [0.006, 6.87, 10.59], [7.679, 3.009, 19.512], [4.117, 3.913, 14.047], [8.802, 2.308, 17.058], [5.429, 3.202, 14.139], [5.585, 7.284, 16.266], [1.052, 5.352, 17.584], [3.855, 4.49, 12.643], [3.982, 5.028, 15.07]]}, "structure_after_r2SCAN": {"cell_angstrom": [10.5, 10.5, 30.0], "elements": "Si Si Si O O Si O Si O O O O O Si O Si O Si O O O Si O O Si O O O O O Si Si Si O Si Si O Si O O O O Si O Si O O O O O Si Si O O O Si Si O O O Si O O Si O O O O O O O O Hf O O O Hf O O O O O O O O O O O Hf Hf O O O O Hf O Hf Hf Hf Hf Hf O O O O Hf O Hf O Hf Hf O O O O Hf O O Hf O Hf Hf Hf O O Hf Hf O Hf Hf O O O O Hf O O O O O O O O O O O O O P P Pa P O O O O O P Pa O O O O O O P O O O P O O", "tags": "1000001001111010101000100000111111001100000110100011111111101111011010001222122122122221111112211121212112121222112111222112211122122121112212211111111111111111111111111111", "positions_angstrom": [[4.052, 6.11, 11.742], [4.351, 6.326, 8.727], [2.448, 8.462, 7.878], [2.838, 4.144, 6.038], [7.627, 9.33, 5.18], [5.653, 1.527, 7.627], [5.231, 0.666, 8.918], [7.677, 0.293, 5.875], [6.146, 0.677, 6.308], [2.018, 6.199, 11.889], [7.816, 7.356, 12.442], [3.688, 6.234, 10.172], [4.047, 7.474, 12.623], [7.079, 5.138, 5.98], [7.921, 9.739, 11.327], [1.261, 4.443, 6.288], [0.859, 2.154, 9.496], [0.442, 7.311, 6.229], [4.598, 9.239, 10.693], [1.574, 8.473, 6.495], [0.241, 3.421, 5.487], [9.214, 2.897, 5.803], [7.94, 4.772, 11.707], [8.537, 1.519, 5.144], [8.112, 7.9, 5.81], [5.745, 7.101, 8.569], [7.882, 7.853, 7.431], [10.353, 6.924, 7.68], [10.304, 5.361, 12.562], [10.348, 0.194, 11.411], [-0.003, 7.76, 9.15], [9.162, 10.219, 10.427], [7.29, 6.213, 11.412], [0.565, 4.675, 10.364], [7.291, 6.694, 8.42], [4.309, 4.074, 6.716], [6.031, 9.21, 12.965], [7.615, 8.953, 12.715], [3.362, 9.729, 8.226], [4.557, 2.524, 7.029], [8.149, 4.062, 5.419], [8.451, 0.153, 7.292], [8.473, 1.536, 8.161], [9.529, 9.018, 9.397], [4.074, 10.286, 9.571], [7.405, 5.312, 7.572], [1.484, 8.359, 9.158], [3.285, 7.091, 7.792], [7.002, 2.208, 8.231], [9.685, 7.836, 5.376], [4.584, 8.963, 12.314], [9.122, 4.182, 12.612], [7.857, 6.604, 9.908], [2.772, 3.396, 10.029], [9.618, 2.803, 11.94], [9.072, 0.33, 14.734], [0.02, 1.507, 12.348], [8.813, 1.072, 9.639], [10.114, 1.197, 13.854], [4.376, 4.826, 8.151], [2.124, 1.963, 10.575], [5.715, 5.996, 11.494], [1.571, 1.968, 12.095], [1.313, 3.717, 9.301], [0.984, 4.418, 7.908], [3.037, 0.702, 10.368], [2.684, 0.72, 14.902], [9.368, 2.627, 7.401], [3.988, 10.699, 19.621], [7.318, 6.586, 5.246], [1.026, 5.926, 5.65], [5.529, 4.662, 5.791], [8.924, 10.648, 20.71], [3.698, 7.005, 23.05], [6.186, 1.759, 24.809], [3.698, 10.504, 23.052], [0.824, 3.603, 20.753], [6.228, 7.005, 22.852], [0.981, 7.001, 22.873], [2.222, 5.262, 20.637], [6.185, 5.256, 24.806], [3.386, 1.751, 24.87], [10.318, 1.606, 21.24], [8.625, 8.753, 24.872], [0.94, 5.252, 24.829], [6.186, 8.761, 24.802], [8.955, 3.498, 23.058], [3.488, 2.285, 16.621], [5.824, 10.471, 20.719], [0.035, 1.763, 17.722], [5.008, 8.688, 21.27], [10.235, 5.304, 21.249], [1.134, 9.51, 13.775], [6.227, 10.512, 22.848], [2.237, 7.002, 24.453], [1.972, 4.661, 18.032], [0.84, 7.131, 20.759], [3.576, 6.994, 16.212], [10.073, 1.75, 23.352], [4.629, 1.337, 18.064], [7.478, 10.503, 24.437], [2.188, 8.629, 20.525], [0.982, 10.503, 22.872], [4.696, 3.195, 19.104], [7.883, 6.3, 19.592], [2.237, 3.5, 24.452], [2.842, 3.177, 14.359], [10.07, 5.25, 23.355], [7.464, 1.372, 21.078], [7.478, 7.003, 24.439], [2.237, 10.502, 24.453], [8.955, 10.501, 23.056], [7.502, 9.129, 20.674], [6.391, 0.69, 18.873], [6.23, 3.501, 22.85], [3.681, 4.956, 19.327], [5.246, 5.255, 20.82], [7.306, 4.913, 16.938], [7.478, 3.499, 24.439], [3.385, 8.752, 24.869], [4.816, 5.254, 23.333], [7.716, 0.726, 17.303], [6.496, 7.368, 20.498], [0.982, 3.496, 22.87], [3.701, 3.503, 23.054], [8.587, 4.799, 18.484], [6.147, 3.256, 20.7], [9.62, 10.72, 16.259], [4.816, 8.756, 23.331], [4.818, 1.754, 23.332], [1.088, 2.362, 15.979], [0.941, 8.754, 24.83], [8.624, 5.249, 24.87], [0.602, 6.659, 18.821], [10.071, 8.752, 23.355], [3.964, 6.376, 18.039], [4.96, 1.74, 21.322], [10.164, 8.815, 21.192], [0.942, 1.754, 24.83], [8.628, 1.749, 24.871], [6.143, 2.051, 16.829], [8.955, 7.002, 23.06], [3.384, 5.254, 24.868], [7.717, 1.225, 15.017], [9.14, 0.599, 18.77], [4.822, 9.938, 17.141], [3.541, 9.963, 13.059], [2.322, 2.246, 20.65], [5.844, 8.787, 17.294], [0.682, 5.833, 11.385], [7.28, 3.375, 15.597], [2.49, 2.118, 15.517], [5.846, 8.228, 18.73], [7.247, 9.301, 16.94], [1.613, 6.657, 16.54], [8.544, 9.507, 13.913], [1.391, 0.652, 18.621], [2.498, 9.737, 14.228], [2.069, 10.694, 20.6], [3.089, 8.751, 15.225], [10.338, 3.318, 19.027], [8.684, 4.028, 14.13], [10.156, 5.192, 17.095], [-0.062, 6.951, 10.594], [7.594, 3.499, 19.492], [4.026, 4.221, 14.096], [8.729, 2.639, 17.026], [5.348, 3.548, 14.284], [5.472, 7.708, 16.276], [0.967, 5.758, 17.604], [3.84, 4.697, 12.646], [3.828, 5.391, 15.041]]}, "run_times": ["melt and quench of 2 cells with the learned potential PET-MAD, 64 runs (172 atoms): 2,131 to 17,304 s each on 4 vCPUs (AMD EPYC, Intel Xeon).", "r²SCAN relaxation, 128 runs (172 atoms): 285 to 2,963 s each on 16 vCPUs (AMD EPYC, Intel Xeon).", "HSE06 single point, 4 runs (172 atoms): 396 to 627 s each on 16 vCPUs (AMD EPYC)."]}